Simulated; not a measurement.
{"formula": "NaLaBr4", "space_group": "P2/c", "property": "refractive index and optical absorption", "method": {"name": "r²SCAN+rVV10 by independent particles, moved to HSE06's gap, without excitons, local fields, phonons or spin–orbit coupling", "program": "dft", "known_error": "In our tests on 54 crystals with direct gaps over 1.2 eV, it missed the refractive index measured below the gap by 3% on average, while Abbe numbers were about a quarter too high, and absorption near the edge was often only half the measured."}, "notes": ["r²SCAN+rVV10 misplaces the f levels of La, so the transitions from or to them are unreliable.", "The onsets rest on HSE06's gap, which is too narrow in such halides, and leave out excitons, which lower a real edge and so take back part of that error. In our tests on five, that gap lay from 1.5 eV under the measured edge of absorption to 0.3 above it.", "Coordinates of k are in the reciprocal axes of the conventional cell.", "The remaining notes are on the crystal's structure and ground state.", "The gap of a halide in r²SCAN+rVV10 is typically 25 to 35% too narrow, by our tests."], "caution": "Some of these results are doubtful; see the notes after them.", "structure": {"cell": {"a": 6.821, "b": 8.09, "c": 7.308, "beta": 88.61}, "sites": [["Na", "2e", 0, 0.1458, 0.25], ["La", "2f", 0.5, 0.6766, 0.25], ["Br", "4g", 0.2427, 0.1032, 0.5658], ["Br", "4g", 0.2584, 0.4013, 0.082]], "relaxed_in": "r²SCAN+rVV10", "starting_structure": "a calculated one, made by putting other elements into a structure from the Materials Project or the Crystallography Open Database and relaxing it with the learned potential PET-OMat"}, "values": {"refractive_index_at_long_wavelengths": 1.79, "electronic_permittivity": 3.2, "refractive_index_at_589_nm": 1.82, "refractive_index_at_589_nm_by_polarisation": {"at 34° from a": 1.8, "along b": 1.82, "at 33° from c": 1.85}, "birefringence_at_long_wavelengths": 0.043, "birefringence_at_589_nm": 0.048, "abbe_number": 32, "onset_of_direct_absorption_at_1_per_μm_eV": 5.24, "onset_above_band_gap_eV": 0.19, "onset_of_direct_absorption_at_10_per_μm_eV": 5.51, "direct_absorption_at_589_nm_per_μm": 0, "efficiency_of_an_ideal_solar_cell_0.5_μm_thick_by_direct_absorption_percent": 0.0}, "ground_state": {"method": "r²SCAN+rVV10", "program": "dft", "energy_above_hull_meV_per_atom": 77, "magnetic_order": "none"}, "notes_on_the_results": {"notes": ["Every transition is moved up by 1.16 eV, which makes the least direct gap 5.18 eV, as in HSE06. The band gap in HSE06 is 5.05 eV, and without phonons nothing is absorbed between the two.", "The transition across r²SCAN+rVV10's least direct gap, at a point near k = (0.06, 0.47, 0.23), is weak: its Kane energy 2|p|²/m is 0.01 eV, as a mean over polarisations. That is summed over the 2 transitions within about 0.03 eV of the lowest. The first transition at that point whose mean Kane energy is 1 eV or more lies 1.27 eV higher.", "Some polarisation reaches 1 per μm at 5.21 eV, and at 5.31 eV all of them do, a spread of 0.10 eV. The first polarisation lies along b and the last at 14° from a, 90° apart.", "Up to 12 eV, the mean ε₂, smoothed by 0.1 eV, has peaks of 4.4 at 6.6 eV and 4.8 at 8.5 eV.", "Spin–orbit coupling, which is left out, narrows the least direct gap by 0.06 eV, and may move the onsets by as much."]}, "run_times": {"this_property": ["HSE06 single point with band energies (12 atoms, 16 k-points, bands at 7 k-points): 13 s on 16 vCPUs (Intel Xeon).", "r²SCAN+rVV10 single point with independent-particle optics (12 atoms, 48 k-points, 142 bands, k·p interpolation between the k-points): 65 s on 4 vCPUs (AMD EPYC).", "r²SCAN+rVV10 single point with independent-particle optics (12 atoms, 48 k-points, 1 k-point for the optics, 57 empty bands): 26 s on 4 vCPUs (AMD EPYC).", "Together these used 9.5 vCPU-minutes."]}}